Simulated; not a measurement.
{"formula": "Ba2ZnIn", "space_group": "P4/mmm", "property": "orbital make-up of the electronic states", "method": {"name": "r²SCAN, with Löwdin's projections of the states", "program": "our DFT code", "known_error": "In our tests on 61 crystals, our DFT code and VASP agreed within 0.05 eV on a centre and 1 point on a share nine times in ten, but another choice of orbitals often changes a share by 10 to 60% of itself, and typically moves a centre by 0.1 eV, or by 0.3 for an early metal's d and 0.7 for a metal's p."}, "notes": ["Our DFT code projects the states on free atoms' orbitals, made orthogonal by Löwdin's method, and our own script averages over energy, so counts and shares are approximate.", "A shell's centre is the mean energy of the middle 80% of its filled states, over all its element's atoms, and its marks are the means around their 10% and 90% points. Its count includes its share of the bonds, so a formally empty shell has one too.", "In our tests against measurement (in arXiv:1505.05245 and arXiv:2007.11150), r²SCAN put the d states of Zn and Cd 1.6 to 3.2 eV too high.", "Energies are from the Fermi level, and states are counted down to −17 eV. A shell may have gaps between its marks, so its centre is a mean and needn't be a level. Weight in a distant band can pull a mark far out, and the centre too.", "Densities of states are of both spins, and are converged to about 5%, except beside narrow peaks and in dips. Those at the Fermi level are averaged over about 0.1 eV, so beside a steep edge they take in its tail.", "The rest of the states lies in shells that aren't named, such as most elements' outer s, or in no orbital, as between the atoms. Most metals' empty p shells aren't projected on, so their neighbours' counts and shares take in part of that weight.", "The empty d shell of Ba is projected on for the shares, and not for the counts.", "The d shell of Ba is wide enough to take in part of the neighbours' states, so its weight at the Fermi level can be too high.", "These states are calculated without spin–orbit coupling, which would split Ba 5p and In 5p."], "caution": "The crystal's structure or ground state is in some doubt; see the notes after the results.", "values": {"filled_shells": {"Ba 5p": {"electrons_per_atom": 6.0, "centre_eV": -14.11, "lower_mark_eV": -14.4, "upper_mark_eV": -13.9}, "Zn 3d": {"electrons_per_atom": 10.0, "centre_eV": -7.25, "lower_mark_eV": -7.3, "upper_mark_eV": -7.2}, "In 5s": {"electrons_per_atom": 1.7, "centre_eV": -5.0, "lower_mark_eV": -5.7, "upper_mark_eV": -3.7}, "In 5p": {"electrons_per_atom": 3.1, "centre_eV": -0.91, "lower_mark_eV": -4.4, "upper_mark_eV": -0.2}}, "states_at_the_fermi_level_per_eV_per_atom": 0.71, "mean_states_per_eV_per_atom_in_ranges_from_the_fermi_level": {"−1.5 to 0 eV": 0.77, "−0.3 to 0 eV": 0.67, "0 to 0.3 eV": 0.74, "0 to 1.5 eV": 0.66}, "shares_at_the_fermi_level_percent": {"Ba 5d": 43, "In 5p": 38, "In 5s": 1, "the rest": 18}, "states_at_the_fermi_level_per_eV_per_atom_of_its_element": {"Ba 5d": 0.61, "Zn 3d": 0.004, "In 5s": 0.039, "In 5p": 1.08}}, "structure": {"cell": {"a": 5.955, "c": 4.157}, "sites": [["Ba", "2e", 0, 0.5, 0.5], ["Zn", "1a", 0, 0, 0], ["In", "1c", 0.5, 0.5, 0]], "relaxed_in": "r²SCAN", "starting_structure": "a calculated one from the Alexandria database"}, "ground_state": {"method": "r²SCAN", "program": "our DFT code", "energy_above_hull_meV_per_atom": 61, "magnetic_order": "none"}, "notes_on_the_results": {"notes": ["Within 1.5 eV of the Fermi level the density of states, per eV and atom and averaged over about 0.1 eV, is highest (1.15) at −0.80 eV. It stays above half of that from −1.23 to +1.03 eV. Within 1.5 eV of the Fermi level it is lowest (0.28) at the lower end of that range.", "The remaining notes are on the crystal's structure and ground state.", "Another structure of this formula, one from the Materials Project in space group Fm-3m, lies 6 meV per atom below the crystal."]}, "run_times": {"this_property": ["Our DFT code, r²SCAN single point with density of states, 2 runs (4 atoms, 324 k-points, 1,936-point k-mesh for the density of states): 29 to 33 s each on 4 vCPUs (AMD EPYC).", "Of these, the runs added for the analysis of the shells (methods run: r²SCAN) used 2.2 vCPU-minutes.", "Of these, the runs added for the analysis of the Fermi level (methods run: r²SCAN) used 1.9 vCPU-minutes.", "A calculation may also rest on runs that weren't added for it."]}}